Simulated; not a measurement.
{"formula": "Ca3Al3NbSi2O14", "space_group": "P321", "property": "point defect", "of": {"defect": "La on Ca's site"}, "method": {"name": "HSE06 supercell at one k-point, with the atoms held where r²SCAN left them after a search in PBEsol, and corrected for its size", "program": "VASP 6.6.1, with our DFT code for the band gap and the permittivities, and pydefect 0.10.1 for the correction"}, "notes": ["Charges from +1 to −1 were calculated, in a supercell of 69 atoms whose images lie 9.4 Å apart. There, at one mean-value k-point, away from Γ, VASP relaxed eleven defect structures with PBEsol, and then, with r²SCAN, the best at each charge that the defect held. A relaxation stops, often at its first step in the second functional, once it is predicted to gain under 4 meV more in the first or 8 meV in the second, and that gain is counted. One that runs out of steps may have up to 50 meV left. The size correction (after Kumagai and Oba) uses a static permittivity of 14.0 to 17.0 by axis.", "Only the nearest neighbours are listed, so longer bonds may be left out.", "In such a compound of Nb, HSE06's gap may be too wide as well as too narrow, and the levels' depths err with it.", "The remaining notes are on the crystal's structure and ground state.", "In a wide-gap oxide of Ti, V, Nb, Ta, Mo or W, the gap in r²SCAN is typically 0 to 15% below the measured edge of absorption, by our tests."], "caution": "Some of these results are doubtful; see the notes after them.", "structure": {"cell": {"a": 8.011, "c": 4.911}, "sites": [["Ca", "3e", 0.4232, 0, 0], ["Al", "3f", 0.7435, 0, 0.5], ["Nb", "1a", 0, 0, 0], ["Si", "2d", "1/3", "2/3", 0.4558], ["O", "2d", "1/3", "2/3", 0.7812], ["O", "6g", 0.0905, 0.2269, 0.7579], ["O", "6g", 0.155, 0.6835, 0.3197]], "relaxed_in": "r²SCAN", "starting_structure": "a calculated one from the Materials Cloud three-dimensional crystals database, as copied in the data set Massive Atomic Diversity"}, "values": {"host_band_gap_eV": 5.59, "stable_charges": [1, 0], "further_charges_may_be_stable": true, "transition_levels": [{"charges": "+1/0", "above_valence_band_eV": 4.62, "below_conduction_band_eV": 0.97}]}, "ground_state": {"method": "r²SCAN", "program": "our DFT code", "energy_above_hull_meV_per_atom": 17, "magnetic_order": "none"}, "notes_on_the_results": {"notes": ["VASP then ran HSE06 on two of the defect's structures and on the perfect cell, with the atoms held. Those are the states that were stable in r²SCAN or might become so, with any other spin that lay lowest in PBEsol but that neither of the two could hold, and the hybrid hasn't tested any other charge. The valence-band top is the perfect cell's highest level, moved by r²SCAN's step from its k-point to the true top, and the gap of 5.6 eV is HSE06's by our DFT code.", "As the Fermi level rises through the gap, the defect's charge goes from +1 to 0. (+1/0) lies 4.62 eV above the valence-band top and 0.97 eV below the conduction-band bottom. No negative state was found to be stable in the gap (but no starting structure put a second electron into the first one's distortion).", "Counting from the valence-band top, the study from r²SCAN's energies, in the same gap, has (+1/0) at 4.23 eV. That study's energy at a charge of 0 isn't plain r²SCAN's, whose self-interaction tends to spread a carrier. The trapped electron's energy is taken from its orbital, as calculated in the same structure without that carrier.", "At a charge of +1, it has 8 O at 2.39 to 2.80 Å, where Ca had 8 O at 2.36 to 2.84 Å. At a charge of 0, with one unpaired electron and 90% of the atoms' spin on one Nb, it has 8 O at 2.35 to 2.87 Å, where Ca had 8 O at 2.36 to 2.84 Å.", "With self-interaction taken out, the study in r²SCAN traps an electron 1.37 eV from the conduction-band bottom, at a charge of 0. Methods can differ by half an eV or more on such a carrier, even on one structure.", "Where La has a partly filled d or f shell, its levels are less sure, since its structures and spins come from semilocal functionals, and a hybrid too can misplace such a shell. At a charge of −1 the extra electrons spread widely from each of the search's usual starting structures that settled in PBEsol, whose conduction band lies too low. So four distorted starting structures were relaxed again at a k-point where that band lies 0.12 eV higher. None gave a settled structure with those electrons localised in the gap. A DX centre isn't ruled out."], "on_the_method": {"known_error": "Twenty donors' levels were 0.13 eV from measured ones on average, but the eight deeper than 0.1 eV were 0.3 off and the worst 1.2."}}, "run_times": {"this_property": ["Our DFT code, r²SCAN single point (23 atoms, 36 k-points): 12 s on 4 vCPUs (AMD EPYC).", "Our DFT code, HSE06 single point with band energies (23 atoms, 36 k-points, bands at 5 k-points): 79 s on 16 vCPUs (AMD EPYC).", "Our DFT code, r²SCAN single point with band energies (23 atoms, 72 k-points, bands at 4 k-points): 16 s on 4 vCPUs (AMD EPYC).", "Our DFT code, r²SCAN DFPT Γ-point phonons, permittivity and Born charges with their ground state (23 atoms, 36 k-points, further k-points of its own for the field's response): 42 s on 16 vCPUs (AMD EPYC).", "pydefect, finite-size charge corrections, 17 runs: 2 to 4 s each on 4 vCPUs, summing to 46 s.", "Its runs, timed or not, include those on the perfect crystal, and the semilocal search for the defect's structures."]}}